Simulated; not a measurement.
{"formula": "Zn2VO4", "space_group": "P4_122", "property": "orbital make-up of the electronic states", "method": {"name": "r²SCAN+U (U = 1 eV on V), with Löwdin's projections of the states", "program": "our DFT code", "known_error": "In our tests on eleven compounds of Cr to Ni, VASP's U, which acts on other orbitals than our DFT code's, gave the d states 1 to 9 points more of the valence edge, in one made the lowest empty state another band's, and moved the d states' centre up by up to 0.4 eV and the anion's p down by up to 0.6 in the five where those were compared, while another choice of orbitals often changes a share by 10 to 60% of itself."}, "notes": ["Our DFT code projects the states on free atoms' orbitals, made orthogonal by Löwdin's method, and our own script averages over energy, so counts and shares are approximate.", "A shell's centre is the mean energy of the middle 80% of its filled states, over all its element's atoms, and its marks are the means around their 10% and 90% points. Its count includes its share of the bonds, so a formally empty shell has one too.", "What a shell has below the lowest energy that is counted, as in the 2s bands of N, O and F, is left out, so its count can be short.", "In our tests against measurement (in arXiv:1505.05245 and arXiv:2007.11150), r²SCAN put the d states of Zn and Cd 1.6 to 3.2 eV too high.", "Energies are from the valence-band top, and states are counted down to −12 eV, or −17 for Zn 3d. A shell may have gaps between its marks, so its centre is a mean and needn't be a level. Weight in a distant band can pull a mark far out, and the centre too.", "The U lowers the filled states of the shell that it acts on and raises the empty ones, so these figures depend on its size.", "The shares of the highest filled and the lowest empty state are means over any states that are degenerate with them. Those within 0.3 eV can differ, since a flatter band nearby can outweigh that state.", "The rest of the states lies in shells that aren't named, such as most elements' outer s, or in no orbital, as between the atoms. Most metals' empty p shells aren't projected on, so their neighbours' counts and shares take in part of that weight.", "The remaining notes are on the crystal's structure and ground state.", "r²SCAN+U can choose the wrong magnetic order, or give one to a crystal that really has none.", "A U can give moments to a compound with one d electron that really has none, as it does the metal SrVO₃, and VO₂, whose ions really pair."], "caution": "The crystal's structure or ground state is in some doubt; see the notes after the results.", "values": {"filled_shells": {"Zn 3d": {"electrons_per_atom": 9.9, "centre_eV": -5.35, "lower_mark_eV": -6.5, "upper_mark_eV": -3.1}, "V 3d": {"electrons_per_atom": 2.9, "centre_eV": -3.58, "lower_mark_eV": -6.5, "upper_mark_eV": -0.2}, "O 2p": {"electrons_per_atom": 5.2, "centre_eV": -3.91, "lower_mark_eV": -6.5, "upper_mark_eV": -1.5}}, "shares_within_0.3_eV_of_the_valence_band_top_percent": {"V 3d": 63, "O 2p": 30, "Zn 3d": 3, "the rest": 5}, "shares_within_0.3_eV_of_the_conduction_band_bottom_percent": {"V 3d": 78, "O 2p": 17, "Zn 3d": 1, "the rest": 4}, "shares_of_the_highest_filled_state_percent": {"V 3d": 58, "O 2p": 35, "Zn 3d": 4, "the rest": 3}, "shares_of_the_lowest_empty_state_percent": {"V 3d": 75, "O 2p": 19, "Zn 3d": 1, "the rest": 5}}, "structure": {"cell": {"a": 5.943, "c": 8.365}, "sites": [["Zn", "4a", 0, 0.2468, 0], ["Zn", "4c", 0.2524, 0.2524, 0.375], ["V", "4b", 0.5, 0.2437, 0], ["O", "8d", 0.0264, 0.269, 0.7501], ["O", "8d", 0.2695, 0.486, 0.9828]], "relaxed_in": "r²SCAN+U (U = 1 eV on V)", "starting_structure": "a calculated one from the Alexandria database"}, "ground_state": {"method": "r²SCAN+U", "program": "our DFT code", "energy_above_hull_meV_per_atom": 19, "magnetic_order": "antiferromagnetic"}, "notes_on_the_results": {"notes": ["The remaining notes are on the crystal's structure and ground state.", "The electrons with a U may settle in several states, and this is the lowest that a search found in this cell."]}, "run_times": {"this_property": ["Our DFT code, r²SCAN+U single point with density of states (28 atoms, 75 k-points, 700-point k-mesh for the density of states, spin-polarised): 3.6 min on 16 vCPUs (AMD EPYC)."]}}